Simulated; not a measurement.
{"formula": "NaIO2F2", "space_group": "Cmcm", "property": "effective masses", "method": {"name": "r²SCAN without spin–orbit coupling or phonons, as the bare bands' conductivity masses, averaged over each edge's carriers at 300 K", "program": "The DFT code and BoltzTraP2 26.3.1", "known_error": "In our tests against HSE06 with spin–orbit coupling, r²SCAN's mean masses were 8% off for the electrons of 12 semiconductors and 13% off for the holes of nine, which were mostly too light."}, "notes": ["A carrier's mass is the harmonic mean over directions.", "The distance to the next band is the least at one k-point, among the states within 0.1 eV of the edge.", "Spin–orbit coupling on its heavy atoms can change the masses markedly.", "Values are capped at 50 mₑ. A heavier mass is only rough, and the interpolation's noise can make it far too light.", "Coordinates of k are in the reciprocal axes of the conventional cell.", "The remaining notes are on the crystal's structure and ground state.", "The gap of a halide in r²SCAN is typically 25 to 35% too narrow, by our tests."], "caution": "Some of these results are doubtful; see the notes after them.", "values": {"electron_mass_mₑ": 2.0, "electron_masses_by_direction_mₑ": {"along a": 0.94, "along c": 2.3, "along b": "over 50"}, "electron_density_of_states_mass_mₑ": 6.4, "effective_density_of_conduction_states_at_300_K_per_cm3": 4e+20, "conduction_bottom_at": "near k = (0.52, 0.23, 0)", "distance_to_the_next_conduction_band_eV": 0.18, "hole_mass_mₑ": 2.9, "hole_masses_by_direction_mₑ": {"along c": 1.1, "along a": 12, "along b": "over 50"}, "hole_density_of_states_mass_mₑ": 15, "effective_density_of_valence_states_at_300_K_per_cm3": 1.5e+21, "valence_top_at": "near k = (0.55, 0.41, 0.37)", "distance_to_the_next_valence_band_eV": 0.0}, "structure": {"cell": {"a": 6.965, "b": 7.29, "c": 7.343}, "sites": [["Na", "4a", 0, 0, 0], ["I", "4c", 0, 0.464, 0.25], ["O", "8f", 0, 0.3112, 0.0606], ["F", "8g", 0.2073, 0.9642, 0.25]], "relaxed_in": "r²SCAN", "starting_structure": "a measured one from the Crystallography Open Database"}, "ground_state": {"method": "r²SCAN", "program": "dft", "energy_above_hull_meV_per_atom": 0, "magnetic_order": "none"}, "notes_on_the_results": {"notes": ["Electrons, whose edge lies at a point near k = (0.52, 0.23, 0): 0.94 mₑ along a, 2.34 along c and 170 along b, with a harmonic mean of 2.00. Their density-of-states mass, with all bands and valleys, is 6.36 mₑ. At the edge's own wavevector, the next band lies 0.40 eV higher. Among the states within 0.1 eV of the edge, that vertical distance falls to about 0.18 eV.", "Holes, whose edge lies at a point near k = (0.55, 0.41, 0.37): 1.05 mₑ along c, 12.5 along a and 69 along b, with a harmonic mean of 2.87. Their density-of-states mass, with all bands and valleys, is 15.0 mₑ. At the edge's own wavevector, the next band lies 0.25 eV lower. Among the states within 0.1 eV of the edge, that vertical distance falls to zero.", "A check of the slopes at some points suggests that the interpolation makes the holes about 7% too light."]}, "run_times": {"this_property": ["r²SCAN single point with band energies, 2 runs (12 atoms, 75 k-points): 8 s (bands at 2 k-points) and 11 s (bands at 55 k-points) on 4 vCPUs (AMD EPYC).", "r²SCAN single point with band energies, 5 runs (12 atoms, 75 k-points): from 7 s (bands at 247 k-points) to 16 s (bands at 320 k-points) on 16 vCPUs (AMD EPYC), summing to 57 s.", "BoltzTraP2, band interpolation and Boltzmann transport (12 atoms, 6 bands, 787 irreducible k-points): 24 s on 4 vCPUs (Intel Xeon).", "Together these used 18 vCPU-minutes."]}}